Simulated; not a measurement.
{"formula": "La3ZnAl3", "space_group": "C2/m", "property": "relaxed structure and formation energy", "method": {"name": "r²SCAN", "program": "dft", "known_error": "On alloys and other crystals with few anions or none in our tests, it missed measured formation enthalpies by 0.05 eV per atom and volumes by 1.5% on average. Its competing phases and elements may have used any of our builds. Put on one zero, their energies agreed within 0.13 meV per atom in nine of ten, but about one magnetic run in fifty ended in another state."}, "notes": ["A learned potential took the relaxation's first steps, and DFT finished it. No distortion of lower symmetry was looked for, except any that an order of spins or orbitals brings, so the crystal may be unstable against one.", "The hull is built from a list of measured and predicted phases of these elements, in the same method. Most of those were relaxed by a learned potential and then loosely by DFT, which in a few left the potential's cell as it was.", "The states at the Fermi level are averaged over about 0.1 eV.", "A label such as La1 counts that element's sites, in the structure's order.", "The formation energy is relative to double hcp La, hcp Zn and fcc Al.", "Our list of phases has no other structure of this formula, so none was compared."], "caution": "Some of these results are doubtful; see the notes after them.", "structure": {"cell": {"a": 11.202, "b": 4.718, "c": 15.455, "beta": 113.55}, "sites": [["La", "4i", 0.0384, 0, 0.2806], ["La", "4i", 0.1781, 0, 0.5863], ["La", "4i", 0.3347, 0, 0.8863], ["Zn", "4i", 0.3599, 0, 0.1039], ["Al", "4i", 0.0893, 0, 0.9586], ["Al", "4i", 0.3258, 0, 0.2622], ["Al", "4i", 0.4653, 0, 0.5721]], "relaxed_in": "r²SCAN", "before_relaxation": {"source": "a calculated one from the Alexandria database", "space_group": "C2/m", "cell": {"a": 11.222, "b": 4.692, "c": 15.051, "beta": 109.89}, "sites": [["La", "4i", 0.0194, 0, 0.2702], ["La", "4i", 0.1795, 0, 0.5709], ["La", "4i", 0.3459, 0, 0.8818], ["Zn", "4i", 0.3497, 0, 0.1038], ["Al", "4i", 0.0976, 0, 0.9626], ["Al", "4i", 0.3123, 0, 0.2682], ["Al", "4i", 0.4769, 0, 0.5807]]}}, "values": {"formation_energy_eV_per_atom": -0.431, "energy_above_hull_meV_per_atom": 41, "cohesive_energy_eV_per_atom": 3.87, "band_gap_eV": 0.0, "states_at_fermi_level_per_eV_per_atom": 0.6, "unenhanced_sommerfeld_coefficient_mJ_per_K2_per_mol_of_atoms": 1.42, "density_g_per_cm3": 4.99, "volume_Å3_per_atom": 26.74, "magnetic_order": "ferromagnetic", "kind_of_order_is_decided_in_this_method": false, "net_moment_μB_per_formula_unit": 0.41, "dimensions_of_bonding": 3, "is_polar": false, "nearest_neighbours_Å": {"Zn–Al": 2.62, "Al–Al": 2.64, "La–Al": 3.23}, "neighbours": {"La1": "6 Al at 3.28 to 3.39 Å, 2 Zn at 3.56 Å and 6 La at 3.76 to 4.14 Å", "La2": "7 Al at 3.30 to 3.34 Å and 4 La (1 at 3.76, 1 at 3.81 and 2 at 3.83 Å)", "La3": "7 Al at 3.23 to 3.52 Å, 4 Zn (3 at 3.26 and 1 at 3.36 Å) and 5 La at 3.94 to 4.25 Å", "Zn": "4 Al (1 at 2.62, 2 at 2.69 and 1 at 2.97 Å) and 6 La (3 at 3.26, 1 at 3.36 and 2 at 3.56 Å)", "Al1": "3 Zn (2 at 2.69 and 1 at 2.97 Å), 1 Al at 2.77 Å and 6 La at 3.23 to 3.52 Å", "Al2": "1 Zn at 2.62 Å, 1 Al at 2.69 Å (Zn–Al–Al 119°) and 7 La (4 at 3.28 and 3 at 3.34 Å)", "Al3": "2 Al at 2.64 and 2.69 Å (111° apart) and 7 La at 3.29 to 3.32 Å"}, "shortest_distances_of_other_pairs_Å": {"Zn–Zn": 3.95}, "lowest_mixture_of_other_formulas": [{"formula": "LaAl", "space_group": "Cmcm", "share_of_atoms": 0.571, "formation_energy_eV_per_atom": -0.466, "structure_is_from": "the Materials Project"}, {"formula": "La6Zn7Al5", "space_group": "Cm", "share_of_atoms": 0.367, "formation_energy_eV_per_atom": -0.471, "structure_is_from": "our own calculations"}, {"formula": "LaAl2", "space_group": "Fd-3m", "share_of_atoms": 0.061, "formation_energy_eV_per_atom": -0.541, "structure_is_from": "the Materials Project"}], "energy_above_that_mixture_meV_per_atom": 41}, "notes_on_the_results": {"notes": ["The magnetic order is undecided, since a rougher run with opposed spins, which are slight within the atomic spheres, ended near or below parallel spins and wasn't followed up. DFT often gives a metal weak moments that the real one lacks, so this one's may not be real."]}, "run_times": {"relaxation_and_ground_state": ["The learned potential PET-MAD, first guess at the structure, which DFT may not use (14 atoms): 11 s on 4 vCPUs (AMD EPYC).", "r²SCAN single point (14 atoms, 36 k-points, spin-polarised): 39 s on 4 vCPUs (AMD EPYC).", "r²SCAN single point, 13 runs: from 8 s (14 atoms, 120 k-points, light settings) to 55 s (14 atoms, 120 k-points, spin-polarised, light settings) on 16 vCPUs, summing to 6.4 min.", "r²SCAN relaxation, 2 runs (14 atoms, 120 k-points): 26 s (7 steps) and 2.4 min (spin-polarised, 13 steps) on 16 vCPUs (AMD EPYC).", "r²SCAN single point with band energies (14 atoms, 288 k-points, bands at 215 k-points, spin-polarised): 89 s on 16 vCPUs (AMD EPYC).", "Together these used 2.9 vCPU-hours."]}}